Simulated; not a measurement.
{"series": "Ions by the loss of H from MoOₙHCl, in the gas", "what_changes": "the number of O ligands, n", "about": "These values are gathered from the members' own records, and the series may have further members that aren't given here. A pair of members is compared in the methods that have both. The methods disagree on it if two put it in opposite orders, each by more than any stated margin, and it's otherwise too close to tell if one is within that margin. Signs are counted likewise. A percentage is null where the mean size is within the margin. Agreement between methods doesn't show that they're right.", "quantities": [{"quantity": "the threshold at 0 K of dissociative attachment, with the electron on what is lost, in eV", "methods_and_checks": ["A threshold is the least energy that an electron has to bring for the parts at rest, with no barrier or resonance calculated, and a negative one means that the step gives out energy. Single points in PySCF, in a triple-zeta basis with diffuse functions (quadruple zeta for CCSD(T)), on ωB97X-D3(BJ) structures, with a shared spin–orbit shift and, unless the value is vertical, zero-point energy. A member may never have been made. Each ion has the lowest form that any start reached. Other isomers weren't searched for, and may lie lower. Thresholds of attachment aren't checked against measurements."], "members": [{"member": "e⁻ + MoHCl → MoCl + H⁻", "ωB97M-V": 1.71, "PBE0-D3(BJ)": 1.78, "r²SCAN-D4": 1.76, "B2GP-PLYP-D3(BJ)": 1.89, "CCSD(T)": 1.73}, {"member": "e⁻ + Mo(O)HCl → MoOCl + H⁻", "ωB97M-V": 2.18, "PBE0-D3(BJ)": 2.22, "r²SCAN-D4": 2.2, "B2GP-PLYP-D3(BJ)": 2.37, "CCSD(T)": 2.18}, {"member": "e⁻ + MoO2HCl → MoO2Cl + H⁻", "ωB97M-V": 2.15, "PBE0-D3(BJ)": 2.28, "r²SCAN-D4": 2.29, "B2GP-PLYP-D3(BJ)": 2.48, "CCSD(T)": 2.26}], "agreement": {"margin": 0.05, "all methods": {"on_each_member's_sign": {"agree": 3, "disagree": 0}, "on_each_pair's_order": {"agree": 2, "disagree": 0, "too_close_to_tell": 1}}, "PBE0-D3(BJ) against ωB97M-V": {"on_each_member's_sign": {"agree": 3, "disagree": 0}, "on_each_pair's_order": {"agree": 2, "disagree": 0, "too_close_to_tell": 1}, "mean_difference": 0.08, "mean_absolute_difference_as_percent_of_the_mean_size": 4.0, "mean_absolute_difference_in_changes_between_members_as_percent_of_their_mean_size": 19.1}, "r²SCAN-D4 against ωB97M-V": {"on_each_member's_sign": {"agree": 3, "disagree": 0}, "on_each_pair's_order": {"agree": 2, "disagree": 0, "too_close_to_tell": 1}, "mean_difference": 0.07, "mean_absolute_difference_as_percent_of_the_mean_size": 3.5, "mean_absolute_difference_in_changes_between_members_as_percent_of_their_mean_size": 25.5}, "B2GP-PLYP-D3(BJ) against ωB97M-V": {"on_each_member's_sign": {"agree": 3, "disagree": 0}, "on_each_pair's_order": {"agree": 2, "disagree": 0, "too_close_to_tell": 1}, "mean_difference": 0.233, "mean_absolute_difference_as_percent_of_the_mean_size": 11.6, "mean_absolute_difference_in_changes_between_members_as_percent_of_their_mean_size": 31.9}, "CCSD(T) against ωB97M-V": {"on_each_member's_sign": {"agree": 3, "disagree": 0}, "on_each_pair's_order": {"agree": 2, "disagree": 0, "too_close_to_tell": 1}, "mean_difference": 0.0433, "mean_absolute_difference_as_percent_of_the_mean_size": 2.2, "mean_absolute_difference_in_changes_between_members_as_percent_of_their_mean_size": 23.4}}}, {"quantity": "the threshold at 0 K of dissociative ionisation, in eV", "methods_and_checks": ["A threshold is the least energy that an electron has to bring for the parts at rest, with no barrier or resonance calculated, and a negative one means that the step gives out energy. Single points in PySCF, in a triple-zeta basis with diffuse functions (quadruple zeta for CCSD(T)), on ωB97X-D3(BJ) structures, with a shared spin–orbit shift and, unless the value is vertical, zero-point energy. A member may never have been made. Each ion has the lowest form that any start reached. Other isomers weren't searched for, and may lie lower. The check that follows covers only the members that are marked as within it. On 16 measured thresholds of dissociative ionisation (of halomethanes, three hydrides and three carbonyls), ωB97M-V is off by a mean of 0.25 eV (2.1%), which passes the limit of 3% that was set beforehand, as do its trends."], "members": [{"member": "e⁻ + MoHCl → MoCl⁺ + H + 2 e⁻", "ωB97M-V": 10.47, "PBE0-D3(BJ)": 10.5, "r²SCAN-D4": 10.75, "B2GP-PLYP-D3(BJ)": 10.43, "CCSD(T)": 10.59}, {"member": "e⁻ + Mo(O)HCl → MoOCl⁺ + H + 2 e⁻", "ωB97M-V": 11.2, "PBE0-D3(BJ)": 11.14, "r²SCAN-D4": 11.24, "B2GP-PLYP-D3(BJ)": 11.09, "CCSD(T)": 11.24}, {"member": "e⁻ + MoO2HCl → MoO2Cl⁺ + H + 2 e⁻", "ωB97M-V": 12.35, "PBE0-D3(BJ)": 12.21, "r²SCAN-D4": 12.19, "B2GP-PLYP-D3(BJ)": 12.05, "CCSD(T)": 12.27}], "agreement": {"margin": 0.05, "all methods": {"on_each_member's_sign": {"agree": 3, "disagree": 0}, "on_each_pair's_order": {"agree": 3, "disagree": 0}}, "PBE0-D3(BJ) against ωB97M-V": {"on_each_member's_sign": {"agree": 3, "disagree": 0}, "on_each_pair's_order": {"agree": 3, "disagree": 0}, "mean_difference": -0.0567, "mean_absolute_difference_as_percent_of_the_mean_size": 0.7, "mean_absolute_difference_in_changes_between_members_as_percent_of_their_mean_size": 9.0}, "r²SCAN-D4 against ωB97M-V": {"on_each_member's_sign": {"agree": 3, "disagree": 0}, "on_each_pair's_order": {"agree": 3, "disagree": 0}, "mean_difference": 0.0533, "mean_absolute_difference_as_percent_of_the_mean_size": 1.4, "mean_absolute_difference_in_changes_between_members_as_percent_of_their_mean_size": 23.4}, "B2GP-PLYP-D3(BJ) against ωB97M-V": {"on_each_member's_sign": {"agree": 3, "disagree": 0}, "on_each_pair's_order": {"agree": 3, "disagree": 0}, "mean_difference": -0.15, "mean_absolute_difference_as_percent_of_the_mean_size": 1.3, "mean_absolute_difference_in_changes_between_members_as_percent_of_their_mean_size": 13.8}, "CCSD(T) against ωB97M-V": {"on_each_member's_sign": {"agree": 3, "disagree": 0}, "on_each_pair's_order": {"agree": 3, "disagree": 0}, "mean_difference": 0.0267, "mean_absolute_difference_as_percent_of_the_mean_size": 0.7, "mean_absolute_difference_in_changes_between_members_as_percent_of_their_mean_size": 10.6}}}, {"quantity": "the threshold at 0 K of dissociative attachment, with the electron on what remains, in eV", "methods_and_checks": ["A threshold is the least energy that an electron has to bring for the parts at rest, with no barrier or resonance calculated, and a negative one means that the step gives out energy. Single points in PySCF, in a triple-zeta basis with diffuse functions (quadruple zeta for CCSD(T)), on ωB97X-D3(BJ) structures, with a shared spin–orbit shift and, unless the value is vertical, zero-point energy. A member may never have been made. Each ion has the lowest form that any start reached. Other isomers weren't searched for, and may lie lower. Thresholds of attachment aren't checked against measurements."], "members": [{"member": "e⁻ + MoHCl → MoCl⁻ + H", "note": "The quintet of MoCl⁻ lies too close to its septet to be sure of its spin.", "ωB97M-V": 1.35, "PBE0-D3(BJ)": 1.22, "r²SCAN-D4": 1.26, "B2GP-PLYP-D3(BJ)": 1.32, "CCSD(T)": 1.22}, {"member": "e⁻ + Mo(O)HCl → MoOCl⁻ + H", "note": "The methods disagree on the spin of MoOCl⁻: the quintet is lower in PBE0-D3(BJ) and r²SCAN-D4, by up to 0.12 eV. The relaxed MoOCl⁻ is taken as the triplet in every method.", "ωB97M-V": 1.41, "PBE0-D3(BJ)": 1.52, "r²SCAN-D4": 1.61, "B2GP-PLYP-D3(BJ)": 1.43, "CCSD(T)": 1.39}, {"member": "e⁻ + MoO2HCl → MoO2Cl⁻ + H", "note": "The singlet of MoO2Cl⁻ lies too close to its triplet to be sure of its spin.", "ωB97M-V": 0.35, "PBE0-D3(BJ)": 0.38, "r²SCAN-D4": 0.64, "B2GP-PLYP-D3(BJ)": 0.7, "CCSD(T)": 0.57}], "agreement": {"margin": 0.05, "all methods": {"on_each_member's_sign": {"agree": 3, "disagree": 0}, "on_each_pair's_order": {"agree": 3, "disagree": 0}}, "PBE0-D3(BJ) against ωB97M-V": {"on_each_member's_sign": {"agree": 3, "disagree": 0}, "on_each_pair's_order": {"agree": 3, "disagree": 0}, "mean_difference": 0.00333, "mean_absolute_difference_as_percent_of_the_mean_size": 8.7, "mean_absolute_difference_in_changes_between_members_as_percent_of_their_mean_size": 22.6}, "r²SCAN-D4 against ωB97M-V": {"on_each_member's_sign": {"agree": 3, "disagree": 0}, "on_each_pair's_order": {"agree": 3, "disagree": 0}, "mean_difference": 0.133, "mean_absolute_difference_as_percent_of_the_mean_size": 18.6, "mean_absolute_difference_in_changes_between_members_as_percent_of_their_mean_size": 35.8}, "B2GP-PLYP-D3(BJ) against ωB97M-V": {"on_each_member's_sign": {"agree": 3, "disagree": 0}, "on_each_pair's_order": {"agree": 3, "disagree": 0}, "mean_difference": 0.113, "mean_absolute_difference_as_percent_of_the_mean_size": 12.9, "mean_absolute_difference_in_changes_between_members_as_percent_of_their_mean_size": 35.8}, "CCSD(T) against ωB97M-V": {"on_each_member's_sign": {"agree": 3, "disagree": 0}, "on_each_pair's_order": {"agree": 3, "disagree": 0}, "mean_difference": 0.0233, "mean_absolute_difference_as_percent_of_the_mean_size": 11.9, "mean_absolute_difference_in_changes_between_members_as_percent_of_their_mean_size": 33.0}}}]}